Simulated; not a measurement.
{"material": "amorphous Y₀.₉Ta₀.₁O₁.₆ on GaN", "family": "amorphous insulators on GaN and silicon carbide", "design": {"channel": "GaN", "host": "Y", "guest": "Ta", "share": 0.1, "nitrogen": 0}, "what": "one periodic stack of amorphous Y₀.₉Ta₀.₁O₁.₆ and GaN(0001), with two interfaces", "formula": "Ga120Ta4Y36H18N120O73", "method": "Quenched from the melt with the learned potential PET-MAD, and partly relaxed in r²SCAN with the channel's inner planes held. The barriers use this stack's line-up, HSE06 edges for the channel, and dielectric-dependent PBE0 edges for the vibrating glass. The channel is two mirrored halves, whose backs are capped with hydrogen and face each other across a gap.", "check_against_measurements": {"summary": "Barriers for holes were compared with 18 photoemission values from three groups, mostly of simple oxides on GaN. A change of insulator within one group's values was 0.63 eV off, against 1.03 eV for predicting no change, but among the metal oxides alone it was hardly better than predicting no change. Barriers for electrons failed the same check (1.6 eV off, no better than no change), and oxynitrides, the interface's own dipole and the other properties are unchecked.", "properties": {"barrier for holes": {"bar": "missed, with an error in a change of 0.63 eV, where 0.5 was allowed and predicting no change gives 1.03", "least_change_taken_as_resolved": "0.65 eV"}}, "failed": {"barrier for electrons": "an error in a change of 1.63 eV, against a bar of 0.50 and 1.60 for predicting no change"}}, "known_limit": "Against 12 measured cases on GaN and SiC, ten of this method's conduction edges were within about 0.8 eV, as often high as low. MgO's was about 3 eV too low, and that of an oxide of Al and Ti 1.5 eV too high. So a change in the barrier for electrons between insulators was no better than predicting none.", "caveats": ["By our own rule, a cell is partly crystallised if its cations' strongest Bragg peak is over half a perfect crystal's. Glassy ones have 0.15 to 0.4 of it, and some lie between.", "The hybrid's gaps of these glasses can miss those of real films by about 2 eV either way. Silica's is 9.9 eV against a measured 8.9 (Afanas'ev and Stesmans, 2000), and MgO's barriers on GaN are 2.3 eV for holes and 0.1 for electrons, against a measured 1.2 and 2.8 (Supardan and colleagues, 2019)."], "quench_ps": 13.8, "partly_crystallised": false, "strongest_bragg_peak_of_the_cations": 0.288, "barriers_ev": {"electrons": 1.649, "holes": 0.931}, "r2scan_gap_at_one_k_point_ev": 2.424, "largest_force_left_ev_angstrom": 0.327, "structure_from_learned_potential": {"lattice_angstrom": [[9.567, 5.524, 0.0], [-9.567, 5.524, 0.0], [0.0, 0.0, 46.064]], "sites_fractional": [["Ga", 0.0022, 0.5073, 0.6107], ["Ga", 0.1556, 0.8353, 0.6085], ["Ga", 0.0005, 0.0114, 0.6103], ["Ga", 0.1555, 0.3357, 0.6107], ["Ga", 0.3327, 0.6782, 0.6128], ["Ga", 0.3389, 0.1829, 0.606], ["Ga", 0.4863, 0.4773, 0.6072], ["Ga", 0.6665, 0.8263, 0.6108], ["Ga", 0.496, 0.0035, 0.6092], ["Ga", 0.6775, 0.3366, 0.6044], ["Ga", 0.8266, 0.661, 0.6113], ["Ga", 0.8213, 0.1595, 0.6107], ["N", 0.1691, 0.674, 0.5954], ["N", 0.3282, 0.0053, 0.5962], ["N", 0.1659, 0.1744, 0.5952], ["N", 0.3289, 0.5031, 0.5982], ["N", 0.5017, 0.8363, 0.5972], ["N", 0.5103, 0.3333, 0.5906], ["N", 0.656, 0.6544, 0.5968], ["N", 0.8292, 0.9963, 0.5958], ["N", 0.6619, 0.1609, 0.5936], ["N", 0.841, 0.5089, 0.594], ["N", 0.9886, 0.8363, 0.596], ["N", 0.9894, 0.3319, 0.5964], ["Ga", 0.1671, 0.6672, 0.5532], ["Ga", 0.333, 0.0004, 0.5529], ["Ga", 0.1654, 0.1672, 0.5526], ["Ga", 0.3322, 0.5009, 0.5537], ["Ga", 0.5004, 0.8334, 0.5538], ["Ga", 0.5015, 0.3336, 0.55], ["Ga", 0.6661, 0.6652, 0.5534], ["Ga", 0.8328, 0.9995, 0.5533], ["Ga", 0.6664, 0.165, 0.552], ["Ga", 0.8356, 0.5025, 0.5523], ["Ga", 0.9976, 0.8336, 0.5533], ["Ga", 0.9978, 0.333, 0.5536], ["N", 0.0, 0.5, 0.5388], ["N", 0.1667, 0.8333, 0.5388], ["N", 0.0, 0.0, 0.5388], ["N", 0.1667, 0.3333, 0.5388], ["N", 0.3333, 0.6667, 0.5388], ["N", 0.3333, 0.1667, 0.5388], ["N", 0.5, 0.5, 0.5388], ["N", 0.6667, 0.8333, 0.5388], ["N", 0.5, 0.0, 0.5388], ["N", 0.6667, 0.3333, 0.5388], ["N", 0.8333, 0.6667, 0.5388], ["N", 0.8333, 0.1667, 0.5388], ["Ga", 0.0, 0.5, 0.4963], ["Ga", 0.1667, 0.8333, 0.4963], ["Ga", 0.0, 0.0, 0.4963], ["Ga", 0.1667, 0.3333, 0.4963], ["Ga", 0.3333, 0.6667, 0.4963], ["Ga", 0.3333, 0.1667, 0.4963], ["Ga", 0.5, 0.5, 0.4963], ["Ga", 0.6667, 0.8333, 0.4963], ["Ga", 0.5, 0.0, 0.4963], ["Ga", 0.6667, 0.3333, 0.4963], ["Ga", 0.8333, 0.6667, 0.4963], ["Ga", 0.8333, 0.1667, 0.4963], ["N", 0.1667, 0.6667, 0.4824], ["N", 0.3333, 1.0, 0.4824], ["N", 0.1667, 0.1667, 0.4824], ["N", 0.3333, 0.5, 0.4824], ["N", 0.5, 0.8333, 0.4824], ["N", 0.5, 0.3333, 0.4824], ["N", 0.6667, 0.6667, 0.4824], ["N", 0.8333, 1.0, 0.4824], ["N", 0.6667, 0.1667, 0.4824], ["N", 0.8333, 0.5, 0.4824], ["N", 0.0, 0.8333, 0.4824], ["N", 1.0, 0.3333, 0.4824], ["Ga", 0.1667, 0.6667, 0.44], ["Ga", 0.3333, 1.0, 0.44], ["Ga", 0.1667, 0.1667, 0.44], ["Ga", 0.3333, 0.5, 0.44], ["Ga", 0.5, 0.8333, 0.44], ["Ga", 0.5, 0.3333, 0.44], ["Ga", 0.6667, 0.6667, 0.44], ["Ga", 0.8333, 1.0, 0.44], ["Ga", 0.6667, 0.1667, 0.44], ["Ga", 0.8333, 0.5, 0.44], ["Ga", 0.0, 0.8333, 0.44], ["Ga", 1.0, 0.3333, 0.44], ["N", 0.0, 0.5, 0.4261], ["N", 0.1667, 0.8333, 0.4261], ["N", 0.0, 0.0, 0.4261], ["N", 0.1667, 0.3333, 0.4261], ["N", 0.3333, 0.6667, 0.4261], ["N", 0.3333, 0.1667, 0.4261], ["N", 0.5, 0.5, 0.4261], ["N", 0.6667, 0.8333, 0.4261], ["N", 0.5, 0.0, 0.4261], ["N", 0.6667, 0.3333, 0.4261], ["N", 0.8333, 0.6667, 0.4261], ["N", 0.8333, 0.1667, 0.4261], ["Ga", 0.0, 0.5, 0.3836], ["Ga", 0.1667, 0.8333, 0.3836], ["Ga", 0.0, 0.0, 0.3836], ["Ga", 0.1667, 0.3333, 0.3836], ["Ga", 0.3333, 0.6667, 0.3836], ["Ga", 0.3333, 0.1667, 0.3836], ["Ga", 0.5, 0.5, 0.3836], ["Ga", 0.6667, 0.8333, 0.3836], ["Ga", 0.5, 0.0, 0.3836], ["Ga", 0.6667, 0.3333, 0.3836], ["Ga", 0.8333, 0.6667, 0.3836], ["Ga", 0.8333, 0.1667, 0.3836], ["N", 0.1667, 0.6667, 0.3697], ["N", 0.3333, 1.0, 0.3697], ["N", 0.1667, 0.1667, 0.3697], ["N", 0.3333, 0.5, 0.3697], ["N", 0.5, 0.8333, 0.3697], ["N", 0.5, 0.3333, 0.3697], ["N", 0.6667, 0.6667, 0.3697], ["N", 0.8333, 1.0, 0.3697], ["N", 0.6667, 0.1667, 0.3697], ["N", 0.8333, 0.5, 0.3697], ["N", 0.0, 0.8333, 0.3697], ["N", 1.0, 0.3333, 0.3697], ["H", 0.3333, 1.0, 0.3475], ["H", 0.1667, 0.1667, 0.3475], ["H", 0.3333, 0.5, 0.3475], ["H", 0.5, 0.8333, 0.3475], ["H", 0.6667, 0.6667, 0.3475], ["H", 0.6667, 0.1667, 0.3475], ["H", 0.8333, 0.5, 0.3475], ["H", 0.0, 0.8333, 0.3475], ["H", 1.0, 0.3333, 0.3475], ["Ga", 0.9977, 0.4904, 0.0017], ["Ga", 0.1693, 0.8319, 0.9993], ["Ga", 0.0039, 0.0033, 0.9998], ["Ga", 0.1719, 0.3339, 0.0], ["Ga", 0.3368, 0.6686, 0.0013], ["Ga", 0.3338, 0.1672, 0.9987], ["Ga", 0.503, 0.5012, 0.0009], ["Ga", 0.6705, 0.8315, 0.0011], ["Ga", 0.5047, 0.9994, 0.9992], ["Ga", 0.6679, 0.3353, 0.9983], ["Ga", 0.8374, 0.6643, 0.0008], ["Ga", 0.8335, 0.1608, 0.0022], ["N", 0.1647, 0.6628, 0.0135], ["N", 0.3366, 0.9998, 0.0123], ["N", 0.1714, 0.1679, 0.0145], ["N", 0.3358, 0.5021, 0.0144], ["N", 0.5044, 0.8353, 0.0143], ["N", 0.5001, 0.3316, 0.0134], ["N", 0.6715, 0.6669, 0.0145], ["N", 0.836, 0.9971, 0.0149], ["N", 0.6675, 0.1673, 0.0132], ["N", 0.834, 0.495, 0.0147], ["N", 0.005, 0.8356, 0.013], ["N", 0.002, 0.3271, 0.0145], ["Ga", 0.1663, 0.6663, 0.0563], ["Ga", 0.3339, 0.0004, 0.0557], ["Ga", 0.1677, 0.167, 0.0564], ["Ga", 0.3336, 0.5, 0.0565], ["Ga", 0.5009, 0.8341, 0.0566], ["Ga", 0.5, 0.3328, 0.0559], ["Ga", 0.6673, 0.6667, 0.0566], ["Ga", 0.8341, 0.9994, 0.0569], ["Ga", 0.6664, 0.1672, 0.056], ["Ga", 0.8328, 0.4988, 0.0566], ["Ga", 0.0009, 0.834, 0.0559], ["Ga", 0.0008, 0.3325, 0.0568], ["N", 0.0, 0.5, 0.0703], ["N", 0.1667, 0.8333, 0.0703], ["N", 0.0, 0.0, 0.0703], ["N", 0.1667, 0.3333, 0.0703], ["N", 0.3333, 0.6667, 0.0703], ["N", 0.3333, 0.1667, 0.0703], ["N", 0.5, 0.5, 0.0703], ["N", 0.6667, 0.8333, 0.0703], ["N", 0.5, 0.0, 0.0703], ["N", 0.6667, 0.3333, 0.0703], ["N", 0.8333, 0.6667, 0.0703], ["N", 0.8333, 0.1667, 0.0703], ["Ga", 0.0, 0.5, 0.1128], ["Ga", 0.1667, 0.8333, 0.1128], ["Ga", 0.0, 0.0, 0.1128], ["Ga", 0.1667, 0.3333, 0.1128], ["Ga", 0.3333, 0.6667, 0.1128], ["Ga", 0.3333, 0.1667, 0.1128], ["Ga", 0.5, 0.5, 0.1128], ["Ga", 0.6667, 0.8333, 0.1128], ["Ga", 0.5, 0.0, 0.1128], ["Ga", 0.6667, 0.3333, 0.1128], ["Ga", 0.8333, 0.6667, 0.1128], ["Ga", 0.8333, 0.1667, 0.1128], ["N", 0.1667, 0.6667, 0.1267], ["N", 0.3333, 1.0, 0.1267], ["N", 0.1667, 0.1667, 0.1267], ["N", 0.3333, 0.5, 0.1267], ["N", 0.5, 0.8333, 0.1267], ["N", 0.5, 0.3333, 0.1267], ["N", 0.6667, 0.6667, 0.1267], ["N", 0.8333, 1.0, 0.1267], ["N", 0.6667, 0.1667, 0.1267], ["N", 0.8333, 0.5, 0.1267], ["N", 0.0, 0.8333, 0.1267], ["N", 1.0, 0.3333, 0.1267], ["Ga", 0.1667, 0.6667, 0.1691], ["Ga", 0.3333, 1.0, 0.1691], ["Ga", 0.1667, 0.1667, 0.1691], ["Ga", 0.3333, 0.5, 0.1691], ["Ga", 0.5, 0.8333, 0.1691], ["Ga", 0.5, 0.3333, 0.1691], ["Ga", 0.6667, 0.6667, 0.1691], ["Ga", 0.8333, 1.0, 0.1691], ["Ga", 0.6667, 0.1667, 0.1691], ["Ga", 0.8333, 0.5, 0.1691], ["Ga", 0.0, 0.8333, 0.1691], ["Ga", 1.0, 0.3333, 0.1691], ["N", 0.0, 0.5, 0.183], ["N", 0.1667, 0.8333, 0.183], ["N", 0.0, 0.0, 0.183], ["N", 0.1667, 0.3333, 0.183], ["N", 0.3333, 0.6667, 0.183], ["N", 0.3333, 0.1667, 0.183], ["N", 0.5, 0.5, 0.183], ["N", 0.6667, 0.8333, 0.183], ["N", 0.5, 0.0, 0.183], ["N", 0.6667, 0.3333, 0.183], ["N", 0.8333, 0.6667, 0.183], ["N", 0.8333, 0.1667, 0.183], ["Ga", 0.0, 0.5, 0.2255], ["Ga", 0.1667, 0.8333, 0.2255], ["Ga", 0.0, 0.0, 0.2255], ["Ga", 0.1667, 0.3333, 0.2255], ["Ga", 0.3333, 0.6667, 0.2255], ["Ga", 0.3333, 0.1667, 0.2255], ["Ga", 0.5, 0.5, 0.2255], ["Ga", 0.6667, 0.8333, 0.2255], ["Ga", 0.5, 0.0, 0.2255], ["Ga", 0.6667, 0.3333, 0.2255], ["Ga", 0.8333, 0.6667, 0.2255], ["Ga", 0.8333, 0.1667, 0.2255], ["N", 0.1667, 0.6667, 0.2394], ["N", 0.3333, 1.0, 0.2394], ["N", 0.1667, 0.1667, 0.2394], ["N", 0.3333, 0.5, 0.2394], ["N", 0.5, 0.8333, 0.2394], ["N", 0.5, 0.3333, 0.2394], ["N", 0.6667, 0.6667, 0.2394], ["N", 0.8333, 1.0, 0.2394], ["N", 0.6667, 0.1667, 0.2394], ["N", 0.8333, 0.5, 0.2394], ["N", 0.0, 0.8333, 0.2394], ["N", 1.0, 0.3333, 0.2394], ["H", 0.3333, 1.0, 0.2616], ["H", 0.1667, 0.1667, 0.2616], ["H", 0.3333, 0.5, 0.2616], ["H", 0.5, 0.8333, 0.2616], ["H", 0.6667, 0.6667, 0.2616], ["H", 0.6667, 0.1667, 0.2616], ["H", 0.8333, 0.5, 0.2616], ["H", 0.0, 0.8333, 0.2616], ["H", 1.0, 0.3333, 0.2616], ["O", 0.3539, 0.9326, 0.7214], ["Y", 0.132, 0.535, 0.8689], ["O", 0.9216, 0.4598, 0.7903], ["O", 0.0248, 0.2333, 0.9157], ["O", 0.9845, 0.4488, 0.9612], ["O", 0.6805, 0.2046, 0.8286], ["Y", 0.4331, 0.3992, 0.8691], ["O", 0.3136, 0.7847, 0.7979], ["O", 0.5982, 0.4326, 0.6856], ["O", 0.8345, 0.4848, 0.8474], ["O", 0.7268, 0.172, 0.915], ["O", 0.3494, 0.9681, 0.9074], ["Y", 0.7609, 0.2968, 0.8707], ["O", 0.3986, 0.3141, 0.6389], ["O", 0.56, 0.945, 0.7669], ["Y", 0.9867, 0.4674, 0.7438], ["Y", 0.7034, 0.3983, 0.8077], ["O", 0.6768, 0.6444, 0.7267], ["Ta", 0.1712, 0.1732, 0.9354], ["Y", 0.854, 0.8712, 0.8129], ["O", 0.0264, 0.5391, 0.6499], ["O", 0.103, 0.1806, 0.7147], ["O", 0.945, 0.0968, 0.8169], ["Y", 0.3678, 0.5301, 0.9334], ["O", 0.9726, 0.3046, 0.8586], ["Y", 0.8379, 0.4723, 0.6766], ["O", 0.7099, 0.7219, 0.8456], ["Y", 0.9841, 0.3129, 0.809], ["Y", 0.5261, 0.2248, 0.6682], ["O", 0.5311, 0.8453, 0.8362], ["O", 0.1116, 0.7316, 0.8575], ["O", 0.13, 0.0561, 0.903], ["O", 0.3419, 0.0461, 0.8277], ["Y", 0.6818, 0.1392, 0.7432], ["O", 0.5102, 0.8399, 0.9149], ["Y", 0.5847, 0.7654, 0.8747], ["O", 0.8192, 0.1427, 0.9613], ["O", 0.893, 0.7025, 0.7991], ["Y", 0.254, 0.0606, 0.7314], ["O", 0.4775, 0.0096, 0.6504], ["O", 0.3066, 0.0944, 0.6831], ["O", 0.5063, 0.7577, 0.7055], ["Y", 0.5678, 0.6087, 0.6831], ["O", 0.3898, 0.2911, 0.7425], ["Ta", 0.3382, 0.8266, 0.9336], ["O", 0.1229, 0.8463, 0.6475], ["Y", 0.6721, 0.5269, 0.9311], ["O", 0.4381, 0.6349, 0.768], ["Y", 0.3249, 0.766, 0.7505], ["Y", 0.9289, 0.1789, 0.6835], ["Y", 0.9229, 0.7416, 0.7487], ["O", 0.3225, 0.1632, 0.9571], ["O", 0.3106, 0.3308, 0.9115], ["O", 0.3448, 0.4564, 0.6925], ["Y", 0.0045, 0.1145, 0.7592], ["O", 0.8639, 0.6518, 0.9059], ["O", 0.2162, 0.6638, 0.9124], ["Ta", 0.6869, 0.9743, 0.9329], ["O", 0.1925, 0.3444, 0.9602], ["O", 0.3576, 0.5671, 0.8633], ["Y", 0.9573, 0.8527, 0.6706], ["O", 0.9635, 0.3785, 0.6977], ["O", 0.6533, 0.337, 0.9585], ["O", 0.1498, 0.0385, 0.7726], ["O", 0.1267, 0.3345, 0.651], ["O", 0.8183, 0.6485, 0.6521], ["Y", 0.8812, 0.6879, 0.8614], ["Y", 0.5052, 0.1762, 0.9299], ["O", 0.019, 0.0518, 0.6512], ["Y", 0.0178, 0.1241, 0.8666], ["O", 0.2319, 0.2189, 0.8513], ["O", 0.6667, 0.7963, 0.6512], ["O", 0.5494, 0.5862, 0.9029], ["O", 0.3338, 0.7139, 0.6532], ["O", 0.204, 0.5573, 0.7276], ["Y", 0.2145, 0.9664, 0.8661], ["O", 0.5144, 0.5217, 0.9617], ["Ta", 0.9166, 0.2976, 0.9329], ["O", 0.1545, 0.5282, 0.8225], ["Y", 0.0799, 0.6744, 0.8064], ["O", 0.6477, 0.241, 0.7062], ["O", 0.775, 0.9536, 0.9011], ["Y", 0.6039, 0.927, 0.6737], ["O", 0.0507, 0.8708, 0.7118], ["Y", 0.2388, 0.244, 0.6738], ["O", 0.6884, 0.8564, 0.961], ["O", 0.9376, 0.4366, 0.9056], ["Y", 0.2926, 0.2043, 0.8063], ["Y", 0.0046, 0.6362, 0.9343], ["O", 0.1749, 0.318, 0.7815], ["O", 0.583, 0.3312, 0.8952], ["Y", 0.1856, 0.5212, 0.6786], ["Y", 0.2852, 0.8816, 0.6761], ["O", 0.19, 0.818, 0.9584], ["O", 0.3534, 0.6928, 0.9616], ["O", 0.0303, 0.0463, 0.9612], ["O", 0.7554, 0.0197, 0.711], ["Y", 0.3816, 0.6421, 0.8148], ["O", 0.0046, 0.9201, 0.8507], ["O", 0.0991, 0.7014, 0.7583], ["O", 0.8523, 0.6431, 0.9624], ["O", 0.6263, 0.2747, 0.768], ["Y", 0.6163, 0.404, 0.7319], ["Y", 0.6338, 0.806, 0.7442], ["O", 0.7111, 0.3312, 0.6427], ["O", 0.8529, 0.5381, 0.725], ["O", 0.4952, 0.3835, 0.8223], ["O", 0.8969, 0.2379, 0.7599], ["Y", 0.3077, 0.4361, 0.7433], ["Y", 0.5028, 0.996, 0.8119], ["O", 0.8407, 0.8902, 0.7646], ["O", 0.5086, 0.9935, 0.9572], ["O", 0.7791, 0.107, 0.6491]]}, "structure_after_r2scan": {"lattice_angstrom": [[9.567, 5.524, 0.0], [-9.567, 5.524, 0.0], [0.0, 0.0, 46.064]], "sites_fractional": [["Ga", 0.0028, 0.506, 0.6108], ["Ga", 0.156, 0.8335, 0.6085], ["Ga", 0.0011, 0.01, 0.6105], ["Ga", 0.1562, 0.3335, 0.6109], ["Ga", 0.3333, 0.6762, 0.6123], ["Ga", 0.3396, 0.1813, 0.6064], ["Ga", 0.4881, 0.4783, 0.6067], ["Ga", 0.6671, 0.8256, 0.6108], ["Ga", 0.4977, 0.0022, 0.609], ["Ga", 0.6775, 0.3354, 0.6048], ["Ga", 0.8274, 0.6602, 0.6113], ["Ga", 0.8224, 0.1587, 0.6111], ["N", 0.1693, 0.6727, 0.5953], ["N", 0.329, 0.0039, 0.5963], ["N", 0.1667, 0.173, 0.5953], ["N", 0.3292, 0.5013, 0.598], ["N", 0.5025, 0.8352, 0.5968], ["N", 0.5104, 0.3328, 0.5907], ["N", 0.6575, 0.6544, 0.5966], ["N", 0.8301, 0.9957, 0.5959], ["N", 0.6633, 0.1605, 0.5936], ["N", 0.8411, 0.5076, 0.5941], ["N", 0.9896, 0.8354, 0.596], ["N", 0.9905, 0.3308, 0.5965], ["Ga", 0.1669, 0.667, 0.5532], ["Ga", 0.333, 0.0004, 0.5531], ["Ga", 0.1656, 0.1672, 0.5528], ["Ga", 0.3319, 0.5006, 0.5537], ["Ga", 0.5005, 0.8333, 0.5538], ["Ga", 0.5016, 0.3335, 0.5501], ["Ga", 0.6664, 0.6653, 0.5534], ["Ga", 0.833, 0.9996, 0.5535], ["Ga", 0.6666, 0.1651, 0.5522], ["Ga", 0.8357, 0.5024, 0.5525], ["Ga", 0.9976, 0.8336, 0.5534], ["Ga", 0.9977, 0.3328, 0.5538], ["N", 0.0, 0.5, 0.5388], ["N", 0.1667, 0.8333, 0.5388], ["N", 0.0, 0.0, 0.5388], ["N", 0.1667, 0.3333, 0.5388], ["N", 0.3333, 0.6667, 0.5388], ["N", 0.3333, 0.1667, 0.5388], ["N", 0.5, 0.5, 0.5388], ["N", 0.6667, 0.8333, 0.5388], ["N", 0.5, 0.0, 0.5388], ["N", 0.6667, 0.3333, 0.5388], ["N", 0.8333, 0.6667, 0.5388], ["N", 0.8333, 0.1667, 0.5388], ["Ga", 0.0, 0.5, 0.4963], ["Ga", 0.1667, 0.8333, 0.4963], ["Ga", 0.0, 0.0, 0.4963], ["Ga", 0.1667, 0.3333, 0.4963], ["Ga", 0.3333, 0.6667, 0.4963], ["Ga", 0.3333, 0.1667, 0.4963], ["Ga", 0.5, 0.5, 0.4963], ["Ga", 0.6667, 0.8333, 0.4963], ["Ga", 0.5, 0.0, 0.4963], ["Ga", 0.6667, 0.3333, 0.4963], ["Ga", 0.8333, 0.6667, 0.4963], ["Ga", 0.8333, 0.1667, 0.4963], ["N", 0.1667, 0.6667, 0.4824], ["N", 0.3333, 1.0, 0.4824], ["N", 0.1667, 0.1667, 0.4824], ["N", 0.3333, 0.5, 0.4824], ["N", 0.5, 0.8333, 0.4824], ["N", 0.5, 0.3333, 0.4824], ["N", 0.6667, 0.6667, 0.4824], ["N", 0.8333, 1.0, 0.4824], ["N", 0.6667, 0.1667, 0.4824], ["N", 0.8333, 0.5, 0.4824], ["N", 0.0, 0.8333, 0.4824], ["N", 1.0, 0.3333, 0.4824], ["Ga", 0.1667, 0.6667, 0.44], ["Ga", 0.3333, 1.0, 0.44], ["Ga", 0.1667, 0.1667, 0.44], ["Ga", 0.3333, 0.5, 0.44], ["Ga", 0.5, 0.8333, 0.44], ["Ga", 0.5, 0.3333, 0.44], ["Ga", 0.6667, 0.6667, 0.44], ["Ga", 0.8333, 1.0, 0.44], ["Ga", 0.6667, 0.1667, 0.44], ["Ga", 0.8333, 0.5, 0.44], ["Ga", 0.0, 0.8333, 0.44], ["Ga", 1.0, 0.3333, 0.44], ["N", 0.0, 0.5, 0.4261], ["N", 0.1667, 0.8333, 0.4261], ["N", 0.0, 0.0, 0.4261], ["N", 0.1667, 0.3333, 0.4261], ["N", 0.3333, 0.6667, 0.4261], ["N", 0.3333, 0.1667, 0.4261], ["N", 0.5, 0.5, 0.4261], ["N", 0.6667, 0.8333, 0.4261], ["N", 0.5, 0.0, 0.4261], ["N", 0.6667, 0.3333, 0.4261], ["N", 0.8333, 0.6667, 0.4261], ["N", 0.8333, 0.1667, 0.4261], ["Ga", 0.0, 0.5, 0.3836], ["Ga", 0.1667, 0.8333, 0.3836], ["Ga", 0.0, 0.0, 0.3836], ["Ga", 0.1667, 0.3333, 0.3836], ["Ga", 0.3333, 0.6667, 0.3836], ["Ga", 0.3333, 0.1667, 0.3836], ["Ga", 0.5, 0.5, 0.3836], ["Ga", 0.6667, 0.8333, 0.3836], ["Ga", 0.5, 0.0, 0.3836], ["Ga", 0.6667, 0.3333, 0.3836], ["Ga", 0.8333, 0.6667, 0.3836], ["Ga", 0.8333, 0.1667, 0.3836], ["N", 0.1667, 0.6667, 0.3697], ["N", 0.3333, 1.0, 0.3697], ["N", 0.1667, 0.1667, 0.3697], ["N", 0.3333, 0.5, 0.3697], ["N", 0.5, 0.8333, 0.3697], ["N", 0.5, 0.3333, 0.3697], ["N", 0.6667, 0.6667, 0.3697], ["N", 0.8333, 1.0, 0.3697], ["N", 0.6667, 0.1667, 0.3697], ["N", 0.8333, 0.5, 0.3697], ["N", 0.0, 0.8333, 0.3697], ["N", 1.0, 0.3333, 0.3697], ["H", 0.3333, 1.0, 0.3475], ["H", 0.1667, 0.1667, 0.3475], ["H", 0.3333, 0.5, 0.3475], ["H", 0.5, 0.8333, 0.3475], ["H", 0.6667, 0.6667, 0.3475], ["H", 0.6667, 0.1667, 0.3475], ["H", 0.8333, 0.5, 0.3475], ["H", 0.0, 0.8333, 0.3475], ["H", 1.0, 0.3333, 0.3475], ["Ga", 0.0006, 0.4964, 0.0035], ["Ga", 0.1705, 0.8331, 0.999], ["Ga", 0.0046, 0.0047, 0.9993], ["Ga", 0.1697, 0.3363, 0.0006], ["Ga", 0.338, 0.6696, 0.0011], ["Ga", 0.3358, 0.1691, 0.9983], ["Ga", 0.5039, 0.5026, 0.0002], ["Ga", 0.6717, 0.8351, 0.9998], ["Ga", 0.503, 0.9981, 0.9991], ["Ga", 0.6682, 0.3357, 0.9981], ["Ga", 0.8379, 0.6657, 0.9998], ["Ga", 0.8322, 0.1624, 0.0011], ["N", 0.1686, 0.6671, 0.0143], ["N", 0.3363, 0.0012, 0.0123], ["N", 0.1726, 0.1713, 0.0138], ["N", 0.3355, 0.5016, 0.0141], ["N", 0.5054, 0.8358, 0.0143], ["N", 0.5011, 0.3334, 0.0135], ["N", 0.672, 0.6694, 0.0137], ["N", 0.8378, 0.0007, 0.0144], ["N", 0.667, 0.1668, 0.0128], ["N", 0.8335, 0.4969, 0.0148], ["N", 0.0057, 0.8369, 0.0127], ["N", 0.0002, 0.328, 0.0149], ["Ga", 0.1673, 0.6675, 0.0566], ["Ga", 0.3338, 0.0006, 0.0555], ["Ga", 0.1679, 0.1674, 0.056], ["Ga", 0.3336, 0.5, 0.0564], ["Ga", 0.5013, 0.8343, 0.0564], ["Ga", 0.5, 0.333, 0.0557], ["Ga", 0.6675, 0.6673, 0.056], ["Ga", 0.8341, 0.9998, 0.0564], ["Ga", 0.6664, 0.1672, 0.0558], ["Ga", 0.8321, 0.4992, 0.0566], ["Ga", 0.0009, 0.834, 0.0556], ["Ga", 0.0001, 0.3319, 0.057], ["N", 0.0, 0.5, 0.0703], ["N", 0.1667, 0.8333, 0.0703], ["N", 0.0, 0.0, 0.0703], ["N", 0.1667, 0.3333, 0.0703], ["N", 0.3333, 0.6667, 0.0703], ["N", 0.3333, 0.1667, 0.0703], ["N", 0.5, 0.5, 0.0703], ["N", 0.6667, 0.8333, 0.0703], ["N", 0.5, 0.0, 0.0703], ["N", 0.6667, 0.3333, 0.0703], ["N", 0.8333, 0.6667, 0.0703], ["N", 0.8333, 0.1667, 0.0703], ["Ga", 0.0, 0.5, 0.1128], ["Ga", 0.1667, 0.8333, 0.1128], ["Ga", 0.0, 0.0, 0.1128], ["Ga", 0.1667, 0.3333, 0.1128], ["Ga", 0.3333, 0.6667, 0.1128], ["Ga", 0.3333, 0.1667, 0.1128], ["Ga", 0.5, 0.5, 0.1128], ["Ga", 0.6667, 0.8333, 0.1128], ["Ga", 0.5, 0.0, 0.1128], ["Ga", 0.6667, 0.3333, 0.1128], ["Ga", 0.8333, 0.6667, 0.1128], ["Ga", 0.8333, 0.1667, 0.1128], ["N", 0.1667, 0.6667, 0.1267], ["N", 0.3333, 1.0, 0.1267], ["N", 0.1667, 0.1667, 0.1267], ["N", 0.3333, 0.5, 0.1267], ["N", 0.5, 0.8333, 0.1267], ["N", 0.5, 0.3333, 0.1267], ["N", 0.6667, 0.6667, 0.1267], ["N", 0.8333, 1.0, 0.1267], ["N", 0.6667, 0.1667, 0.1267], ["N", 0.8333, 0.5, 0.1267], ["N", 0.0, 0.8333, 0.1267], ["N", 1.0, 0.3333, 0.1267], ["Ga", 0.1667, 0.6667, 0.1691], ["Ga", 0.3333, 1.0, 0.1691], ["Ga", 0.1667, 0.1667, 0.1691], ["Ga", 0.3333, 0.5, 0.1691], ["Ga", 0.5, 0.8333, 0.1691], ["Ga", 0.5, 0.3333, 0.1691], ["Ga", 0.6667, 0.6667, 0.1691], ["Ga", 0.8333, 1.0, 0.1691], ["Ga", 0.6667, 0.1667, 0.1691], ["Ga", 0.8333, 0.5, 0.1691], ["Ga", 0.0, 0.8333, 0.1691], ["Ga", 1.0, 0.3333, 0.1691], ["N", 0.0, 0.5, 0.183], ["N", 0.1667, 0.8333, 0.183], ["N", 0.0, 0.0, 0.183], ["N", 0.1667, 0.3333, 0.183], ["N", 0.3333, 0.6667, 0.183], ["N", 0.3333, 0.1667, 0.183], ["N", 0.5, 0.5, 0.183], ["N", 0.6667, 0.8333, 0.183], ["N", 0.5, 0.0, 0.183], ["N", 0.6667, 0.3333, 0.183], ["N", 0.8333, 0.6667, 0.183], ["N", 0.8333, 0.1667, 0.183], ["Ga", 0.0, 0.5, 0.2255], ["Ga", 0.1667, 0.8333, 0.2255], ["Ga", 0.0, 0.0, 0.2255], ["Ga", 0.1667, 0.3333, 0.2255], ["Ga", 0.3333, 0.6667, 0.2255], ["Ga", 0.3333, 0.1667, 0.2255], ["Ga", 0.5, 0.5, 0.2255], ["Ga", 0.6667, 0.8333, 0.2255], ["Ga", 0.5, 0.0, 0.2255], ["Ga", 0.6667, 0.3333, 0.2255], ["Ga", 0.8333, 0.6667, 0.2255], ["Ga", 0.8333, 0.1667, 0.2255], ["N", 0.1667, 0.6667, 0.2394], ["N", 0.3333, 1.0, 0.2394], ["N", 0.1667, 0.1667, 0.2394], ["N", 0.3333, 0.5, 0.2394], ["N", 0.5, 0.8333, 0.2394], ["N", 0.5, 0.3333, 0.2394], ["N", 0.6667, 0.6667, 0.2394], ["N", 0.8333, 1.0, 0.2394], ["N", 0.6667, 0.1667, 0.2394], ["N", 0.8333, 0.5, 0.2394], ["N", 0.0, 0.8333, 0.2394], ["N", 1.0, 0.3333, 0.2394], ["H", 0.3333, 1.0, 0.2616], ["H", 0.1667, 0.1667, 0.2616], ["H", 0.3333, 0.5, 0.2616], ["H", 0.5, 0.8333, 0.2616], ["H", 0.6667, 0.6667, 0.2616], ["H", 0.6667, 0.1667, 0.2616], ["H", 0.8333, 0.5, 0.2616], ["H", 0.0, 0.8333, 0.2616], ["H", 1.0, 0.3333, 0.2616], ["O", 0.3476, 0.918, 0.7199], ["Y", 0.1377, 0.5288, 0.8689], ["O", 0.9238, 0.4516, 0.7903], ["O", 0.0247, 0.1999, 0.9141], ["O", 0.9977, 0.4656, 0.964], ["O", 0.6865, 0.1912, 0.8302], ["Y", 0.4386, 0.3907, 0.8695], ["O", 0.3186, 0.7748, 0.798], ["O", 0.6042, 0.4302, 0.6859], ["O", 0.8498, 0.4711, 0.8483], ["O", 0.6884, 0.1364, 0.9119], ["O", 0.3514, 0.9587, 0.9066], ["Y", 0.7782, 0.2828, 0.8727], ["O", 0.3991, 0.3064, 0.6394], ["O", 0.5597, 0.9402, 0.7658], ["Y", 0.9889, 0.4622, 0.744], ["Y", 0.7068, 0.3818, 0.8098], ["O", 0.6762, 0.6365, 0.7276], ["Ta", 0.1725, 0.1575, 0.9329], ["Y", 0.8484, 0.8585, 0.8142], ["O", 0.0274, 0.5357, 0.6498], ["O", 0.1077, 0.1842, 0.7153], ["O", 0.9539, 0.0883, 0.8161], ["Y", 0.3775, 0.5399, 0.9308], ["O", 0.9817, 0.294, 0.8584], ["Y", 0.8391, 0.4687, 0.6768], ["O", 0.7109, 0.7009, 0.8465], ["Y", 0.9899, 0.3059, 0.8091], ["Y", 0.5265, 0.2212, 0.669], ["O", 0.5504, 0.8329, 0.8322], ["O", 0.1185, 0.7239, 0.857], ["O", 0.1418, 0.0358, 0.9034], ["O", 0.347, 0.0345, 0.8263], ["Y", 0.689, 0.1359, 0.7436], ["O", 0.5127, 0.8278, 0.9147], ["Y", 0.5886, 0.7563, 0.8733], ["O", 0.8325, 0.1594, 0.9593], ["O", 0.9003, 0.6988, 0.8003], ["Y", 0.2554, 0.0516, 0.7308], ["O", 0.4827, 0.0077, 0.65], ["O", 0.3042, 0.0856, 0.6823], ["O", 0.511, 0.7551, 0.7055], ["Y", 0.5717, 0.6061, 0.6839], ["O", 0.392, 0.2843, 0.7383], ["Ta", 0.3421, 0.8245, 0.934], ["O", 0.1236, 0.8409, 0.6476], ["Y", 0.6715, 0.5178, 0.9311], ["O", 0.4388, 0.6266, 0.767], ["Y", 0.3268, 0.7581, 0.7502], ["Y", 0.933, 0.1758, 0.6845], ["Y", 0.9236, 0.7342, 0.7499], ["O", 0.3251, 0.1643, 0.9571], ["O", 0.3039, 0.3289, 0.9122], ["O", 0.349, 0.4561, 0.6917], ["Y", 0.0086, 0.1055, 0.7605], ["O", 0.8615, 0.619, 0.9047], ["O", 0.2228, 0.6578, 0.9127], ["Ta", 0.6915, 0.9752, 0.9287], ["O", 0.1607, 0.3473, 0.9587], ["O", 0.3624, 0.5634, 0.8633], ["Y", 0.9607, 0.8504, 0.6713], ["O", 0.9647, 0.3749, 0.6976], ["O", 0.6498, 0.3331, 0.9586], ["O", 0.1595, 0.0364, 0.7723], ["O", 0.1299, 0.3312, 0.651], ["O", 0.8202, 0.648, 0.6519], ["Y", 0.886, 0.6739, 0.861], ["Y", 0.5131, 0.1694, 0.9288], ["O", 0.0207, 0.0472, 0.6513], ["Y", 0.0203, 0.1117, 0.866], ["O", 0.2386, 0.2013, 0.8526], ["O", 0.6644, 0.7932, 0.6509], ["O", 0.5535, 0.5814, 0.9025], ["O", 0.3338, 0.7085, 0.6524], ["O", 0.2056, 0.5499, 0.7274], ["Y", 0.2199, 0.9566, 0.8648], ["O", 0.5082, 0.5155, 0.961], ["Ta", 0.9836, 0.3112, 0.9395], ["O", 0.1579, 0.5191, 0.8223], ["Y", 0.0841, 0.6654, 0.8065], ["O", 0.6477, 0.2324, 0.7065], ["O", 0.7786, 0.9443, 0.898], ["Y", 0.6091, 0.9267, 0.6744], ["O", 0.0437, 0.872, 0.7135], ["Y", 0.2422, 0.2416, 0.6747], ["O", 0.6961, 0.8709, 0.9607], ["O", 0.9635, 0.4143, 0.909], ["Y", 0.2971, 0.1938, 0.8073], ["Y", 0.0077, 0.6281, 0.9345], ["O", 0.1821, 0.3116, 0.782], ["O", 0.5789, 0.3289, 0.8955], ["Y", 0.1876, 0.5174, 0.6786], ["Y", 0.29, 0.8761, 0.6747], ["O", 0.1915, 0.8146, 0.9583], ["O", 0.3559, 0.6871, 0.9617], ["O", 0.0343, 0.0462, 0.9608], ["O", 0.7604, 0.0152, 0.7113], ["Y", 0.3837, 0.6291, 0.814], ["O", 0.0047, 0.908, 0.8511], ["O", 0.1014, 0.695, 0.7584], ["O", 0.8531, 0.6438, 0.9615], ["O", 0.6313, 0.2696, 0.7685], ["Y", 0.6195, 0.3987, 0.7325], ["Y", 0.6357, 0.7995, 0.7449], ["O", 0.7098, 0.3285, 0.6429], ["O", 0.8562, 0.5337, 0.7248], ["O", 0.4992, 0.3725, 0.823], ["O", 0.9034, 0.232, 0.76], ["Y", 0.3061, 0.425, 0.7427], ["Y", 0.5089, 0.9845, 0.8114], ["O", 0.841, 0.8813, 0.7658], ["O", 0.4999, 0.9856, 0.9579], ["O", 0.7837, 0.1065, 0.6495]]}, "definitions": "The barrier for holes is the channel's valence edge less the insulator's, and that for electrons is the insulator's conduction edge less the channel's. By our own rule, the glass's valence edge passes over one filled level for every 20 anions, which in oxides usually puts it 0.2 to 0.7 eV under the highest, and with nitrogen can put it further. Its conduction edge passes over up to as many empty levels that are spread over fewer than ten atoms.", "run_times": ["r²SCAN and HSE06 on the channel's crystal (4 atoms): 11 s on 16 vCPUs (Intel Xeon).", "melt, quench and vibrations of the glass with PET-MAD, 6 runs (99 atoms): 1,136 to 1,350 s each on 4 vCPUs (AMD EPYC, Intel Xeon).", "r²SCAN relaxation of the glass in the DFT code, 6 runs (99 atoms): 85 to 481 s each on 16 vCPUs (AMD EPYC, Intel Xeon).", "levels of the glass in the DFT code, once with HSE06 and twice with dielectric-dependent PBE0, 6 runs (99 atoms): 173 to 335 s each on 16 vCPUs (AMD EPYC).", "melt and quench of the insulator on the channel with PET-MAD, 10 runs (281 atoms): 1,402 to 5,610 s each on 16 vCPUs (AMD EPYC).", "r²SCAN relaxation of the stack in the DFT code, 10 runs (371 atoms): 332 to 709 s each on 16 vCPUs (AMD EPYC, Intel Xeon)."]}